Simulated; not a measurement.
{"formula": "Y2SeS2", "space_group": "Immm", "property": "spin–orbit splittings at the band edges", "method": {"name": "r²SCAN with spin–orbit coupling", "program": "dft", "known_error": "In our tests on 11 semiconductors with no atom heavier than tellurium, r²SCAN's split-off energies were typically 5% under the measured ones (in Carrier and Wei, arXiv:cond-mat/0403409), while its gaps are usually too narrow, and its spin splittings have had only one test against measurement (Sakano et al., arXiv:1205.3005)."}, "notes": ["The bands, and so the gap, were made self-consistent with spin–orbit coupling, with no atom moved.", "The crystal has an inversion, which with time reversal keeps every level twofold, so no band's spins are split.", "Coordinates of k are in the reciprocal axes of the conventional cell.", "The remaining notes are on the crystal's structure and ground state.", "The gap in r²SCAN+rVV10 is typically 20 to 30% too narrow, by our tests."], "values": {"r²SCAN_gap_without_the_coupling_eV": 2.19, "r²SCAN_gap_with_the_coupling_eV": 2.18, "valence_top_at": "zone-boundary point k = (0, 0.5, 0.5)", "conduction_bottom_at": "zone-boundary point k = (0, 0, 1)", "valence_spin_splitting_meV": 0, "valence_spin_splitting_coefficient_α_eV_Å": 0, "conduction_spin_splitting_meV": 0, "conduction_spin_splitting_coefficient_α_eV_Å": 0}, "structure": {"cell": {"a": 4.02, "b": 5.37, "c": 12.638}, "sites": [["Y", "4i", 0, 0, 0.1608], ["Se", "2b", 0, 0.5, 0.5], ["S", "4j", 0.5, 0, 0.306]], "relaxed_in": "r²SCAN+rVV10", "starting_structure": "a calculated one, made by putting other elements into a structure from the Materials Project or the Crystallography Open Database and relaxing it with the learned potential PET-OMat"}, "ground_state": {"method": "r²SCAN+rVV10", "program": "dft", "energy_above_hull_meV_per_atom": 14, "magnetic_order": "none"}, "notes_on_the_results": {"notes": ["Without the coupling, neither edge is a threefold level that lies clear of the other bands, so no split-off energy is given."]}, "run_times": {"this_property": ["r²SCAN single point, 2 runs (5 atoms): 4 s (72 k-points) and 8 s (320 k-points) on 4 vCPUs (AMD EPYC).", "r²SCAN single point with band energies, 3 runs (5 atoms, 72 k-points): from 6 s (bands at 25 k-points) to 8 s (bands at 96 k-points) on 4 vCPUs (AMD EPYC), summing to 20 s.", "r²SCAN+SOC single point with band energies (5 atoms, 72 k-points, with a search for the band edges over many further k-points): 6 s on 16 vCPUs (AMD EPYC).", "Together these used 3.7 vCPU-minutes."]}}